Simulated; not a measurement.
{"formula": "Ga3VO7", "space_group": "R3m", "property": "point defect", "of": {"defect": "O vacancy", "site": ["O", "9b", 0.2031, 0.7969, 0.774]}, "method": {"name": "r²SCAN supercell at one k-point, searched from several starting structures in PBEsol, corrected for its size, and set against HSE06's band edges", "program": "VASP 6.6.1, with our DFT code for the band edges and the permittivity, and pydefect 0.10.1 for the correction", "known_error": "Seven anion vacancies' levels were 0.6 eV from measured ones on average; formation energies were 0.5 eV off for Schottky and Frenkel pairs, nearly all in halides, and a like calculation of neutral oxygen vacancies was 0.8 eV off."}, "notes": ["Charges from +2 to 0 were calculated, in a supercell of 66 atoms whose images lie 9.6 Å apart. There, at one mean-value k-point, away from Γ, VASP relaxed nine defect structures with PBEsol, and then, with r²SCAN, the best at each charge that the defect held. A relaxation stops, often at its first step in the second functional, once it is predicted to gain under 4 meV more in the first or 8 meV in the second, and that gain is counted. One that runs out of steps may have up to 50 meV left. The size correction (after Kumagai and Oba) uses a static permittivity of 8.5 to 10.7 by axis. Of two sites it is on the one that is lowest at a charge of +2, by 3.20 eV in PBEsol. Its other charges were started only there, and on another site its levels may differ.", "In such a compound of V, HSE06's gap may be too wide as well as too narrow, and the levels' depths err with it. The edges' error also passes into the formation energies of charged states, and of those with a shallow or localised carrier.", "The remaining notes are on the crystal's structure and ground state.", "In our tests on thirteen oxides of pentavalent V, the gap in r²SCAN was from 13% narrower than the measured one to 30% wider, and more often wider."], "caution": "Some of these results are doubtful; see the notes after them.", "values": {"host_band_gap_eV": 5.0, "stable_charges": [2, 1, 0], "further_charges_may_be_stable": true, "transition_levels": [{"charges": "+2/+1", "above_valence_band_eV": 3.36, "below_conduction_band_eV": 1.64}, {"charges": "+1/0", "above_valence_band_eV": 4.15, "below_conduction_band_eV": 0.85}], "formation_energy_with_fermi_level_at_valence_band_top_eV": {"+2": -4.41, "+1": -1.05, "0": 3.1}, "formation_energy_with_fermi_level_in_mid_gap_eV": 0.59, "growth_for_these_energies": {"favours_the_defect": "most", "chemical_potentials_from_elements_at_0_K_eV": {"O": -1.7}, "in_equilibrium_with": ["the phases into which the crystal would decompose, in its place", "solid Ga₂O₃ from the Materials Project", "solid GaVO₄ (structure by analogy)", "solid V₆O₁₃ from the Materials Project"]}, "opposite_growth": {"chemical_potentials_from_elements_at_0_K_eV": {"O": -1.1}, "in_equilibrium_with": ["the phases into which the crystal would decompose, in its place", "O₂ gas at 1000 K and 1 bar"], "adds_to_formation_energy_eV": 0.59}, "unpaired_electrons": {"+2": 0, "+1": 1, "0": 0}, "capture_of_a_carrier": {"charge_before": 1, "captures": "hole", "zero_phonon_line_eV": 3.36, "relaxation_energy_eV": 1.42, "mean_phonon_energy_meV": 67, "huang_rhys_factor": null, "classical_barrier_to_nonradiative_capture_eV": 0.66, "emission_peak_if_radiative_eV": 1.94, "emission_width_at_300_K_eV": 0.78}}, "structure": {"cell": {"a": 8.074, "c": 6.941}, "sites": [["Ga", "9b", 0.1253, 0.8747, 0], ["V", "3a", 0, 0, 0.594], ["O", "3a", 0, 0, 0.8521], ["O", "9b", 0.2031, 0.7969, 0.774], ["O", "9b", 0.2201, 0.7799, 0.1869]], "relaxed_in": "r²SCAN", "starting_structure": "a calculated one, made by putting other elements into a structure from the Materials Project or the Crystallography Open Database and relaxing it with the learned potential PET-OMat"}, "ground_state": {"method": "r²SCAN", "program": "our DFT code", "energy_above_hull_meV_per_atom": 22, "magnetic_order": "none"}, "notes_on_the_results": {"notes": ["The perfect crystal gains by a distortion that a defect or a carrier set off in another calculation, so it is probably unstable at 0 K, and these numbers are for the undistorted form.", "Aligned by the mean electrostatic potential, HSE06's valence-band top lies 0.77 eV below r²SCAN's, and its conduction-band bottom 0.54 eV above r²SCAN's, whose gap is 3.68 eV with the supercell's settings. Unless it is said below, a deep level stays put while those edges move, so its depth changes by that edge's shift.", "At a charge of +2, its 3 nearest Ga (at first 1.91 to 1.94 Å away) move by 0.4 to 0.6 Å outwards. At a charge of +1, with one unpaired electron and 89% of the atoms' spin on one V, its 3 nearest Ga (at first 1.91 to 1.94 Å away) move by 0.2 to 0.8 Å outwards. At a charge of 0, its 3 nearest Ga (at first 1.91 to 1.94 Å away) move by up to 0.8 Å outwards and 0.4 Å inwards.", "These energies put the crystal 22 meV per atom above its competing phases of other formulas, which is within the functional's error, so it is taken as level with them, which narrows the chemical potentials' range or fixes them.", "At a charge of +1 the defect can capture a hole from the valence-band top, which frees 3.36 eV. The atoms then move, by 8.0 amu^½ Å in mass-weighted distance, and give 1.42 eV to phonons, so the emission peaks at 1.94 eV. Of that relaxation, 0.34 eV is the correction for the cell's size, mostly for the ions' polarisation beyond it. The motion and its forces are only those within the cell. By the forces that set off that motion, the phonons' mean energy is 67 meV, and so the Huang–Rhys factor is 21. That makes the band 0.72 eV wide at half its height in the cold, and 0.78 eV at 300 K. The two states' parabolas cross 0.66 eV up, which is the classical barrier to capture without light. Any error in HSE06's gap passes into these energies. Stiff modes rule the phonons' mean energy, and far softer ones the atoms' motion, so that Huang–Rhys factor can't be trusted. In our tests in GaN, this method's emission peaks were 0.15 to 0.9 eV too low.", "It didn't settle on every site, so a lower one may have been missed. No run was made at a negative charge, since the search stops where PBEsol shows no level of the defect's own for more electrons, so such a state isn't ruled out.", "O₂ is taken as no richer than at 1000 K and 1 bar, and all else is at 0 K. With the Fermi level less than 2.20 eV above the valence-band top its energy is below zero, so it would form until it had pushed the Fermi level back."]}, "run_times": {"this_property": ["Our DFT code, r²SCAN single point (11 atoms, 100 k-points): 4 s on 4 vCPUs (Intel Xeon 6975P-C).", "Our DFT code, HSE06 single point with band energies (11 atoms, 54 k-points, bands at 3 k-points): 33 s on 16 vCPUs (AMD EPYC).", "Our DFT code, r²SCAN single point with band energies (11 atoms, 175 k-points, bands at 4 k-points): 9 s on 4 vCPUs (AMD EPYC).", "Our DFT code, r²SCAN DFPT Γ-point phonons, permittivity and Born charges with their ground state (11 atoms, 100 k-points, further k-points of its own for the field's response): 16 s on 16 vCPUs (AMD EPYC).", "pydefect, finite-size charge corrections, 13 runs: 2 to 3 s each on 4 vCPUs (AMD EPYC), summing to 30 s.", "Its runs, timed or not, include those on the perfect crystal, and any on an element, but not those behind its hull of competing phases."]}}